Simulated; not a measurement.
{"formula": "CaAg2SiSe4", "space_group": "I222", "property": "point defect", "of": {"defect": "Ag vacancy"}, "method": {"name": "HSE06 supercell at one k-point, with the atoms held where r²SCAN+rVV10 left them after a search in PBEsol, and corrected for its size", "program": "VASP 6.6.1, with our DFT code for the band gap and the permittivities, and pydefect 0.10.1 for the correction"}, "notes": ["Charges from +1 to −1 were calculated, in a supercell of 48 atoms whose images lie 10.4 Å apart. There, at one mean-value k-point, away from Γ, VASP relaxed seven defect structures with PBEsol, and then, with r²SCAN+rVV10, the best at each charge that the defect held. A relaxation stops, often at its first step in the second functional, once it is predicted to gain under 4 meV more in the first or 8 meV in the second, and that gain is counted. One that runs out of steps may have up to 50 meV left. The size correction (after Kumagai and Oba) uses a static permittivity of 11.0 to 18.7 by axis.", "A shallow level's depth isn't the hybrid's own, since the model takes its mass and permittivity from the study in r²SCAN.", "The remaining notes are on the crystal's structure and ground state.", "r²SCAN+rVV10 puts Cu's and Ag's filled d levels too high, so such a compound's gap is typically 0.6 to 1.1 eV too narrow, and can close."], "caution": "Some of these results are doubtful; see the notes after them.", "values": {"host_band_gap_eV": 0.8, "stable_charges": [0, -1], "transition_levels": [{"charges": "0/-1", "above_valence_band_eV": 0.02, "below_conduction_band_eV": 0.78, "kind": "shallow acceptor"}]}, "structure": {"cell": {"a": 7.099, "b": 7.331, "c": 7.322}, "sites": [["Ag", "4g", 0, 0.2983, 0], ["Ca", "2b", 0.5, 0, 0], ["Si", "2c", 0, 0, 0.5], ["Se", "8k", 0.1851, 0.1773, 0.318]], "relaxed_in": "r²SCAN+rVV10", "starting_structure": "a calculated one, made by putting other elements into a structure from the Materials Project or the Crystallography Open Database and relaxing it with the learned potential PET-OMat"}, "ground_state": {"method": "r²SCAN+rVV10", "program": "our DFT code", "energy_above_hull_meV_per_atom": 42, "magnetic_order": "none"}, "notes_on_the_results": {"notes": ["VASP then ran HSE06 on two of the defect's structures and on the perfect cell, with the atoms held. Those are the states that were stable in r²SCAN or might become so, and the hybrid hasn't tested any other charge. The valence-band top is the perfect cell's highest level, moved by r²SCAN's step from its k-point to the true top, and the gap of 0.8 eV is HSE06's by our DFT code.", "As the Fermi level rises through the gap, the defect's charge goes from 0 to −1. (0/−1) is shallow: no deeper state of its hole was found, and a hydrogen-like model with a calculated band mass of 0.32 free-electron masses binds it by roughly 0.02 eV. No positive state was found to be stable in the gap.", "Counting from the valence-band top, the study from r²SCAN+rVV10's energies, in the same gap, has (0/−1) shallow, about 0.02 eV from the valence-band top by a hydrogen-like model.", "At a charge of −1, its 4 nearest Se (at first 2.61 to 2.82 Å away) move about 0.1 Å inwards, and its nearest Ag (at first 2.96 Å away) moves about 0.1 Å outwards.", "In HSE06 some of the charge is in a band at a charge of 0, so that state is left out.", "These further numbers aren't settled. A state at a charge of 0 isn't counted, since some of the charge is in a band. If it is counted, then by HSE06's own states, at 0 and −1, (0/−1) lies 0.64 eV inside the valence band. The energy of so spread a hole depends on the cell. At its one k-point, the perfect crystal's highest filled level lies 0.74 eV below the valence-band top, and the hole gains up to 0.11 eV by exchange with itself."], "on_the_method": {"known_error": "This sort of defect wasn't checked systematically, but donors' levels deeper than 0.1 eV were 0.3 eV from measured ones on average, and anion vacancies' 0.5 eV."}}, "run_times": {"this_property": ["Our DFT code, r²SCAN single point, 2 runs (8 atoms): 9 s (4×4×4 k-mesh) and 13 s (192 k-points) on 4 vCPUs (AMD EPYC).", "Our DFT code, r²SCAN single point with band energies, 2 runs (8 atoms, 108 k-points): 13 s (bands at 8 k-points) and 32 s (bands at 102 k-points) on 4 vCPUs (AMD EPYC).", "Our DFT code, HSE06 single point, 2 runs (8 atoms, 96 k-points): 8.1 to 8.9 min each on 16 vCPUs.", "Our DFT code, r²SCAN single point with band energies (8 atoms, 108 k-points, bands at 4 k-points): 13 s on 4 vCPUs (AMD EPYC).", "Our DFT code, r²SCAN DFPT Γ-point phonons, permittivity and Born charges with their ground state (8 atoms, 108 k-points, 500-point k-mesh for the density and further k-points of its own for the field's response): 3.3 min on 4 vCPUs (AMD EPYC 9R45).", "pydefect, finite-size charge corrections, 7 runs: 2 to 3 s each on 4 vCPUs, summing to 15 s.", "Its runs, timed or not, include those on the perfect crystal, and the semilocal search for the defect's structures."]}}